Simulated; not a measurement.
{"formula": "Sn2TeSe2", "space_group": "Immm", "property": "relaxed structure and formation energy", "method": {"name": "r²SCAN+rVV10", "program": "dft"}, "notes": ["A learned potential took the relaxation's first steps, and DFT finished it. No distortion of lower symmetry was looked for, except any that an order of spins or orbitals brings, so the crystal may be unstable against one.", "The values with spin–orbit coupling rest on a further run, with no atom moved. All the others leave it out.", "The hull is built from a list of measured and predicted phases of these elements, in the same method. Most of those were relaxed by a learned potential and then loosely by DFT, which in a few left the potential's cell as it was.", "The states at the Fermi level are averaged over about 0.1 eV.", "The formation energy is relative to grey Sn, trigonal Te and trigonal Se.", "Our list of phases has no other structure of this formula, so none was compared."], "values": {"formation_energy_eV_per_atom": -0.304, "energy_above_hull_meV_per_atom": 79, "cohesive_energy_eV_per_atom": 3.27, "band_gap_eV": 0.0, "states_at_fermi_level_per_eV_per_atom": 0.35, "unenhanced_sommerfeld_coefficient_mJ_per_K2_per_mol_of_atoms": 0.82, "density_g_per_cm3": 6.01, "volume_Å3_per_atom": 28.9, "magnetic_order": "none", "formation_energy_with_spin_orbit_eV_per_atom": -0.3, "band_gap_with_spin_orbit_eV": 0.0, "states_at_fermi_level_with_spin_orbit_per_eV_per_atom": 0.35, "dimensions_of_bonding": 3, "is_polar": false, "nearest_neighbours_Å": {"Sn–Se": 2.78, "Sn–Te": 2.99}, "neighbours": {"Sn": "4 Se (2 at 2.78 and 2 at 2.87 Å) and 2 Te at 2.99 Å [SnSe₄Te₂ octahedron, angles 87 to 96°]", "Te": "4 Sn at 2.99 Å", "Se": "4 Sn (2 at 2.78 and 2 at 2.87 Å)"}, "shortest_distances_of_other_pairs_Å": {"Sn–Sn": 3.95}, "lowest_mixture_of_other_formulas": [{"formula": "SnSe2", "space_group": "P-3m1", "share_of_atoms": 0.45, "formation_energy_eV_per_atom": -0.443, "structure_is_from": "the Materials Project"}, {"formula": "Sn3Te4", "space_group": "R-3m", "share_of_atoms": 0.35, "formation_energy_eV_per_atom": -0.252, "structure_is_from": "Alexandria"}, {"formula": "SnSe", "space_group": "Pnma", "share_of_atoms": 0.2, "formation_energy_eV_per_atom": -0.478, "structure_is_from": "the Materials Project"}], "energy_above_that_mixture_meV_per_atom": 79}, "structure": {"cell": {"a": 4.134, "b": 5.736, "c": 12.188}, "sites": [["Sn", "4i", 0, 0, 0.1773], ["Te", "2b", 0, 0.5, 0.5], ["Se", "4j", 0.5, 0, 0.3302]], "relaxed_in": "r²SCAN+rVV10", "before_relaxation": {"source": "a calculated one from the Alexandria database", "space_group": "Immm", "cell": {"a": 4.178, "b": 5.825, "c": 13.089}, "sites": [["Sn", "4i", 0, 0, 0.1658], ["Te", "2b", 0, 0.5, 0.5], ["Se", "4j", 0.5, 0, 0.3086]]}}, "notes_on_the_results": {"notes": ["Through its 2 Te and 4 Se, Sn shares edges with 7 Sn, and corners with 4 Sn (Sn–Se/Te–Sn 176 to 180°).", "No moments survive from a start with parallel spins."], "on_the_method": {"known_error": "On compounds with a large volume per atom in our tests, it missed measured formation enthalpies by 0.06 eV per atom and volumes by 1.7% on average. Its competing phases and elements may have used any of our builds. Put on one zero, their energies agreed within 0.13 meV per atom in nine of ten, but about one magnetic run in fifty ended in another state."}}, "run_times": {"relaxation_and_ground_state": ["The learned potential PET-MAD, first guess at the structure, which DFT may not use (5 atoms): 12 s on 4 vCPUs (Intel Xeon).", "r²SCAN+rVV10 single point, 4 runs (5 atoms): from 9 s (240 k-points, light settings) to 19 s (240 k-points, spin-polarised, light settings) on 4 vCPUs (Intel Xeon), summing to 57 s.", "r²SCAN+rVV10 relaxation, 3 runs (5 atoms): from 8 s (243 k-points, 2 steps) to 13 s (243 k-points, 7 steps) on 16 vCPUs (Intel Xeon), summing to 31 s.", "r²SCAN+rVV10 single point with band energies (5 atoms, 320 k-points, bands at 249 k-points): 10 s on 16 vCPUs (Intel Xeon).", "r²SCAN+rVV10 single point with density of states (5 atoms, 135 k-points, 1,080-point k-mesh for the density of states): 17 s on 4 vCPUs (Intel Xeon).", "r²SCAN+rVV10+SOC single point with density of states (5 atoms, 135 k-points, 1,080-point k-mesh for the density of states): 19 s on 16 vCPUs (AMD EPYC).", "Together these used 22 vCPU-minutes."]}}